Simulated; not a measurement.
{"formula": "CdIn4Sb4Se", "space_group": "R3m", "property": "effective masses", "method": {"name": "r²SCAN+rVV10 without spin–orbit coupling or phonons, as the bare bands' conductivity masses, averaged over each edge's carriers at 300 K", "program": "The DFT code and BoltzTraP2 26.3.1", "known_error": "Our tests don't cover masses that fail their checks, or that are from a gap under 0.1 eV."}, "notes": ["Carrier masses, by BoltzTraP2 on the DFT code's bands in r²SCAN+rVV10 without spin–orbit coupling, whose gap is 0.05 eV. They are averaged over the carriers in all of a band edge's valleys at 300 K, with one relaxation time. The figures in these notes are only a guide, and aren't given as values."], "caution": "Some of these results are doubtful; see the notes after them.", "values": {"electron_mass_mₑ": null, "hole_mass_mₑ": null}, "structure": {"cell": {"a": 4.57, "c": 55.59}, "sites": [["Cd", "3a", 0, 0, 0], ["In", "3a", 0, 0, 0.1983], ["In", "3a", 0, 0, 0.3957], ["In", "3a", 0, 0, 0.5997], ["In", "3a", 0, 0, 0.7968], ["Sb", "3a", 0, 0, 0.1473], ["Sb", "3a", 0, 0, 0.5487], ["Sb", "3a", 0, 0, 0.7458], ["Sb", "3a", 0, 0, 0.9501], ["Se", "3a", 0, 0, 0.3484]], "relaxed_in": "r²SCAN+rVV10", "starting_structure": "a calculated one, made by putting other elements into a structure from the Materials Project or the Crystallography Open Database and relaxing it with the learned potential PET-OMat"}, "ground_state": {"method": "r²SCAN+rVV10", "program": "dft", "energy_above_hull_meV_per_atom": 18, "magnetic_order": "none"}, "notes_on_the_results": {"notes": ["Electrons, whose edge lies at Γ: 0.019 mₑ in the ab plane and 0.036 along c, with a harmonic mean of 0.023. Their density-of-states mass, with all bands and valleys, is 0.018 mₑ. At the edge's own wavevector, the next band lies 0.72 eV higher. Among the states within 0.1 eV of the edge, that vertical distance falls to about 0.63 eV.", "Holes, whose edge lies at Γ: 0.33 mₑ in the ab plane and 5.97 along c, with a harmonic mean of 0.48. Their density-of-states mass, with all bands and valleys, is 1.02 mₑ. Two bands meet at the edge.", "With a gap under 0.1 eV the masses are unsure, since a slight error in the levels could close it, or change a light mass greatly.", "The remaining notes are on the crystal's structure and ground state.", "In r²SCAN+rVV10, a gap as narrow as this crystal's is often half the real one, or less."]}, "run_times": {"this_property": ["r²SCAN+rVV10 single point with band energies, 6 runs (10 atoms, 169 k-points): from 8 s (bands at 24 k-points) to 32 s (bands at 320 k-points) on 16 vCPUs, summing to 2.0 min.", "r²SCAN+rVV10 single point with band energies (10 atoms, 169 k-points, bands at 1 k-point): 13 s on 4 vCPUs (AMD EPYC).", "BoltzTraP2, band interpolation and Boltzmann transport (10 atoms, 6 bands, 352 irreducible k-points): 16 s on 4 vCPUs (AMD EPYC).", "Together these used 34 vCPU-minutes."]}}